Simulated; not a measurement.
{"formula": "K3Sr2US6", "space_group": "C2/m", "property": "electric field gradients and quadrupole couplings", "method": {"name": "r²SCAN+rVV10", "program": "dft", "known_error": "In our tests on 74 crystals, none a known magnet or with a U, 83 quadrupole couplings lay typically 10% from the measured ones, but small ones can be far off, and in four salts with nearly degenerate d orbitals Fe's Mössbauer splittings were mostly 1.6 to 3 times too large."}, "notes": ["The gradients are for atoms at rest. Vzz is the tensor's principal value of largest size. A coupling is the size of eQVzz/h, for the isotope's tabulated quadrupole moment Q (Stone, IAEA, INDC(NDS)-0833, 2021). A site's number counts its element's sites in the structure's order.", "Spin–orbit coupling is left out, which can move the gradients at and beside U. In our tests it moved some heavy elements' by next to nothing, and Bi's in Bi₂Se₃ by over half.", "The gradients are those of the magnetic state, whose order, uneven filling of the orbitals or slight distortion can give a site a gradient or an asymmetry that the structure's symmetry forbids. Where it makes a site's atoms differ, the largest is given. An NQR line leaves out the hyperfine field of that order, which would split it.", "The remaining notes are on the crystal's structure and ground state.", "A partly filled 5f shell has several states in r²SCAN, and a calculation can end in one that is up to 0.1 eV per atom above the lowest, with another gap and another ranking of the magnetic orders.", "The ground state's moments on uranium are the spins alone, without the orbital moments that spin–orbit coupling brings. The real moments on uranium, and their order, may be quite different, or they may vanish.", "r²SCAN puts the filled 5f levels of uranium too high and the empty ones too low, so the real gap may be much wider than r²SCAN's.", "With spin–orbit coupling a gap in r²SCAN+rVV10 is usually too narrow, so it needn't be nearer the real one than the gap without.", "r²SCAN+rVV10 can choose the wrong magnetic order, or give one to a crystal that really has none."], "caution": "The crystal's structure or ground state is in some doubt; see the notes after the results.", "values": {"sites": {"K1": {"Vzz_1e21_V_per_m2": -2.43, "asymmetry": 0.68, "Vzz_axis": "at 37° to its shortest bond (to S)", "isotope": "39K", "quadrupole_coupling_size_MHz": 3.54, "highest_NQR_line_MHz": 1.9}, "K2": {"Vzz_1e21_V_per_m2": -1.64, "asymmetry": 0.09, "Vzz_axis": "along c", "isotope": "39K", "quadrupole_coupling_size_MHz": 2.39, "highest_NQR_line_MHz": 1.2}, "Sr": {"Vzz_1e21_V_per_m2": 3.2, "asymmetry": 0.02, "isotope": "87Sr", "quadrupole_coupling_size_MHz": 23.6, "highest_NQR_line_MHz": 3.93}, "U": {"Vzz_1e21_V_per_m2": null}, "S1": {"Vzz_1e21_V_per_m2": 1.39, "asymmetry": 0.39, "isotope": "33S", "quadrupole_coupling_size_MHz": 2.34, "highest_NQR_line_MHz": 1.2}, "S2": {"Vzz_1e21_V_per_m2": 1.48, "asymmetry": 0.29, "isotope": "33S", "quadrupole_coupling_size_MHz": 2.49, "highest_NQR_line_MHz": 1.26}}}, "structure": {"cell": {"a": 7.298, "b": 12.623, "c": 7.625, "beta": 108.71}, "sites": [["K", "2a", 0, 0, 0], ["K", "4g", 0, 0.328, 0], ["Sr", "4h", 0, 0.1663, 0.5], ["U", "2d", 0, 0.5, 0.5], ["S", "4i", 0.2716, 0, 0.7088], ["S", "8j", 0.2201, 0.3499, 0.7093]], "relaxed_in": "r²SCAN+rVV10", "starting_structure": "a calculated one from the Alexandria database"}, "ground_state": {"method": "r²SCAN+rVV10", "program": "dft", "energy_above_hull_meV_per_atom": 0, "magnetic_order": "ferromagnetic", "kind_of_order_is_decided_in_this_method": false}, "notes_on_the_results": {"notes": ["In 10²¹ V/m², Vzz comes out as +3.71 (asymmetry 0.48) at U. That isn't given as a value, since the f shell may be partly filled, and this calculation can't be relied on for which of its orbitals are filled.", "The remaining notes are on the crystal's structure and ground state.", "The magnetic order is undecided, since the lowest states are too close to rank with confidence. The spins lie 7.3 Å or more apart and hardly couple, so they would be paramagnetic at all but the lowest temperatures."]}, "run_times": {"this_property": ["r²SCAN+rVV10 single point with electric field gradients (12 atoms, 120 k-points, spin-polarised): 43 s on 16 vCPUs (Intel Xeon)."]}}